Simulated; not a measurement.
{"formula": "Sc4RuRh2", "space_group": "R-3m", "property": "orbital make-up of the electronic states", "method": {"name": "r²SCAN, with Löwdin's projections of the states", "program": "our DFT code", "known_error": "In our tests on 61 crystals, our DFT code and VASP agreed within 0.05 eV on a centre and 1 point on a share nine times in ten, but another choice of orbitals often changes a share by 10 to 60% of itself, and typically moves a centre by 0.1 eV, or by 0.3 for an early metal's d and 0.7 for a metal's p."}, "notes": ["Our DFT code projects the states on free atoms' orbitals, made orthogonal by Löwdin's method, and our own script averages over energy, so counts and shares are approximate.", "A shell's centre is the mean energy of the middle 80% of its filled states, over all its element's atoms, and its marks are the means around their 10% and 90% points. Its count includes its share of the bonds, so a formally empty shell has one too.", "Energies are from the Fermi level, and states are counted down to −12 eV, or −17 for Sc 3d. A shell may have gaps between its marks, so its centre is a mean and needn't be a level. Weight in a distant band can pull a mark far out, and the centre too.", "Densities of states are of both spins, and are converged to about 5%, except beside narrow peaks and in dips. Those at the Fermi level are averaged over about 0.1 eV, so beside a steep edge they take in its tail.", "The rest of the states lies in shells that aren't named, such as most elements' outer s, or in no orbital, as between the atoms. Most metals' empty p shells aren't projected on, so their neighbours' counts and shares take in part of that weight.", "The d shell of Sc is wide enough to take in part of the neighbours' states, so its weight in the filled states and at the Fermi level can be too high."], "values": {"filled_shells": {"Sc 3d": {"electrons_per_atom": 1.8, "centre_eV": -2.0, "lower_mark_eV": -3.5, "upper_mark_eV": -0.3}, "Ru 4d": {"electrons_per_atom": 7.7, "centre_eV": -1.89, "lower_mark_eV": -3.5, "upper_mark_eV": -0.8}, "Rh 4d": {"electrons_per_atom": 8.5, "centre_eV": -2.66, "lower_mark_eV": -3.5, "upper_mark_eV": -1.4}}, "states_at_the_fermi_level_per_eV_per_atom": 0.56, "mean_states_per_eV_per_atom_in_ranges_from_the_fermi_level": {"−1.5 to 0 eV": 0.96, "−0.3 to 0 eV": 0.57, "0 to 0.3 eV": 0.61, "0 to 1.5 eV": 0.56}, "shares_at_the_fermi_level_percent": {"Sc 3d": 66, "Ru 4d": 6, "Rh 4d": 5, "the rest": 22}, "states_at_the_fermi_level_per_eV_per_atom_of_its_element": {"Sc 3d": 0.66, "Ru 4d": 0.26, "Rh 4d": 0.095}}, "structure": {"cell": {"a": 4.536, "c": 21.867}, "sites": [["Sc", "6c", 0, 0, 0.1252], ["Sc", "6c", 0, 0, 0.3761], ["Ru", "3a", 0, 0, 0], ["Rh", "6c", 0, 0, 0.2512]], "relaxed_in": "r²SCAN", "starting_structure": "a calculated one from the Alexandria database"}, "ground_state": {"method": "r²SCAN", "program": "our DFT code", "energy_above_hull_meV_per_atom": 83, "magnetic_order": "none"}, "notes_on_the_results": {"notes": ["Within 1.5 eV of the Fermi level the density of states, per eV and atom and averaged over about 0.1 eV, is highest (1.61) at −1.40 eV. It stays above half of that from −1.93 to −0.78 eV, which reaches beyond those 1.5 eV. Within 1.5 eV of the Fermi level it is lowest (0.24) at +1.10 eV."]}, "run_times": {"this_property": ["Our DFT code, r²SCAN single point with density of states (7 atoms, 9×9×9 k-mesh, 17×17×17 k-mesh for the density of states): 18 s on 16 vCPUs (AMD EPYC)."]}}